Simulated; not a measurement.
{"material": "amorphous SiO₂/largely crystalline HfO₂ with an oxide layer of 75% Lu and 25% Be", "family": "dipole layers between amorphous silica and largely crystalline hafnia", "design": {"dopant": "Lu", "codopant": "Be", "share": 25}, "added_cations_1e14_per_cm2": {"Be": 1.81, "Lu": 5.44}, "method": "Learned potentials made this structure. NEP89 quenched the two films, and PET-MAD relaxed them, and then, with every mass set to 25 u, melted the middle of the stack at 5000 K, held it at 3200 K for 4.5 ps, cooled it to 1400 K in 9 ps and then to 100 K, and relaxed it. r²SCAN at 500 eV (PAW, Γ point, dipole correction) then relaxed it for up to 12 steps, towards 0.12 eV/Å. Atoms tagged 0 stayed where the potentials put them, and those tagged 2 moved as one body. The undoped stacks' and crystalline oxides' values were calculated beforehand in the DFT code, with the same PAW files. A threshold shift is the vacuum step of a blank, which is the same stack with a layer of HfO₂, less this stack's.", "check_against_measurements": "This method missed its check: for six elements, differences between mean shifts were 0.32 V off, where 0.25 was allowed and predicting no change gives 0.44. That supports a large change's direction, and not its size. The other quantities are unchecked. No measured shift was compared for Be. No measured shift was compared for Lu.", "limits": "There is no silicon channel, gate metal or fixed charge, and the layer was put at the interface by hand. The potentials have no explicit long-range electrostatics. PET-MAD's energies favour large dipoles more than r²SCAN's do, so it probably exaggerates differences between layers. The slab's free faces can set its gap. The melt's height is fixed by an assumed volume for each oxide, which the added thickness mostly repeats.", "note": "This is one small glass. Its step scatters from glass to glass by 0.6 to 1.2 V, depending on the layer, so only the mean of many is a prediction. A state's shares are as the DFT code divides it among the atoms, and another division would give other shares.", "zero_of_the_shifts": "The blank only adds HfO₂ to HfO₂, which should shift nothing, yet its vacuum step lies 0.26 ± 0.05 V from that of the stack with no layer, for an unknown cause. So the zero of these shifts is unsure by about that much, and those from the blank were mostly more negative than the measured ones. This layer's mean shift is negative from the blank and positive from the stack with no layer, so the calculation doesn't show which way it moves a threshold.", "threshold_shift_of_all_cells_V": {"mean": -0.246, "standard_error": 0.077, "cells": 128, "mean_from_the_stack_with_no_layer": 0.019}, "r2SCAN": {"vacuum_step_hafnia_less_silica_eV": -0.677, "slab_gap_eV": 4.265, "highest_filled_state_shares": {"O": 0.94, "Si": 0.0, "Hf": 0.05, "Lu": 0.01, "Be": 0.0}, "lowest_empty_state_shares": {"O": 0.39, "Si": 0.0, "Hf": 0.61, "Lu": 0.0, "Be": 0.0}, "threshold_shift_V": -0.291, "largest_force_left_eV_per_angstrom": 0.103, "dopants": {"Be": {"effective_coordination_number": 2.98, "oxygen_bond_angstrom": 1.535, "share_of_its_oxygens_on_Si": 0.67, "share_of_its_oxygens_on_Hf": 0.17}, "Lu": {"effective_coordination_number": 5.31, "oxygen_bond_angstrom": 2.23, "share_of_its_oxygens_on_Si": 0.54, "share_of_its_oxygens_on_Hf": 0.5}}, "Si_O_Si_bridges": 40, "oxygens_on_one_Si": 16, "O_O_bonds": 0}, "structure_from_the_learned_potentials": {"cell_angstrom": [10.5, 10.5, 29.0], "elements": "O O O Si O O Si O O Si Si Si O O Si Si O Si O Si O Si Si Si O O Si O Si O O O Si Si O O Si O O Si O O Si O O O O O O O O O O Si O Si Si O O Si O O O O O O O O Si O O O O Hf Hf O O O O O O O O Hf Hf O O Hf O O O Hf O O O O Hf Hf O O O O Hf O Hf O O O Hf O Hf Hf O O O O O Hf Hf Hf O O O Hf Hf O O Hf O Hf O O O Hf O Hf O O O O Hf O Hf O O O O Lu Be Lu O Lu Lu O O O O Lu Lu O O O Be", "tags": "0110111100111100010000100000110111010111101111010000110011100111100010102121122122212112121111111122221112222122121112211221221112222211211222111111111111111111111", "positions_angstrom": [[9.99, 1.163, 5.602], [7.608, 1.306, 10.982], [5.501, 9.902, 13.668], [6.334, 0.602, 7.392], [10.232, 8.102, 9.543], [1.74, 5.436, 13.293], [8.417, 2.689, 11.316], [0.597, 9.181, 11.7], [8.33, 4.993, 8.095], [7.31, 4.896, 9.359], [0.012, 1.741, 9.495], [3.704, 7.565, 9.554], [8.298, 9.228, 10.871], [1.598, 1.758, 9.798], [10.016, 8.405, 7.983], [2.273, 7.023, 7.212], [2.165, 5.665, 6.314], [5.629, 5.89, 11.307], [5.89, 4.426, 8.678], [10.462, 2.546, 6.391], [2.137, 4.033, 8.384], [7.879, 7.685, 6.169], [4.392, 3.001, 11.823], [8.198, 4.75, 6.478], [9.816, 9.944, 7.482], [5.176, 10.099, 6.84], [4.969, 8.501, 7.062], [7.59, 0.715, 6.374], [5.295, 1.002, 13.937], [6.864, 6.161, 10.292], [8.616, 7.689, 7.606], [5.249, 1.828, 12.539], [1.681, 3.965, 12.597], [9.735, 8.419, 11.052], [2.608, 6.528, 8.737], [5.257, 4.365, 11.728], [9.007, 10.452, 6.157], [3.117, 3.174, 12.842], [3.837, 2.82, 10.299], [8.061, 0.096, 10.02], [3.793, 3.613, 17.225], [3.49, 7.952, 6.618], [5.928, 8.765, 14.766], [6.493, 1.52, 14.956], [9.627, 0.413, 9.659], [8.525, 2.88, 12.886], [8.546, 9.016, 5.405], [0.663, 2.856, 13.245], [6.987, 0.029, 8.757], [0.841, 7.789, 7.261], [8.214, 6.169, 5.635], [1.482, 3.083, 6.031], [4.3, 6.591, 10.706], [2.898, 4.311, 16.027], [6.249, 7.796, 6.324], [5.566, 3.624, 7.279], [2.329, 3.224, 9.803], [5.766, 6.526, 12.79], [2.646, 0.173, 12.356], [2.477, 4.132, 6.799], [10.492, 2.224, 7.974], [2.437, 5.782, 16.498], [2.662, 7.98, 12.715], [2.922, 8.809, 10.269], [4.822, 7.634, 15.145], [5.664, 2.043, 7.592], [4.088, 3.887, 6.651], [4.992, 8.235, 8.651], [2.282, 9.253, 11.73], [6.736, 4.058, 6.231], [1.667, 4.161, 10.971], [9.41, 3.754, 6.048], [3.52, 0.656, 21.581], [8.737, 0.773, 19.439], [2.108, 5.913, 22.066], [10.152, 2.068, 18.628], [1.319, 9.502, 14.608], [8.729, 2.414, 23.546], [8.731, 9.41, 23.547], [2.433, 5.986, 19.841], [0.993, 0.664, 21.781], [6.244, 4.165, 21.781], [0.671, 9.414, 23.593], [6.466, 9.186, 18.075], [10.024, 0.663, 23.173], [4.787, 8.422, 18.675], [1.372, 4.147, 18.178], [2.109, 9.413, 22.066], [4.144, 4.708, 15.011], [8.73, 5.915, 23.548], [7.656, 9.326, 19.776], [0.101, 3.151, 16.92], [7.527, 2.389, 19.97], [9.534, 2.146, 15.291], [10.314, 10.055, 19.382], [5.727, 0.552, 18.488], [3.072, 7.854, 19.325], [6.469, 4.063, 19.348], [8.772, 7.658, 21.588], [3.479, 9.411, 23.539], [8.772, 0.659, 21.59], [0.67, 2.414, 23.594], [0.516, 9.079, 16.357], [3.251, 0.928, 17.931], [0.696, 6.155, 17.678], [6.245, 0.666, 21.78], [3.519, 4.16, 21.583], [0.991, 4.163, 21.778], [4.772, 7.663, 23.168], [9.784, 4.928, 16.769], [7.36, 9.414, 22.074], [2.107, 2.414, 22.065], [6.365, 9.647, 16.078], [5.918, 2.414, 23.594], [7.197, 7.298, 17.655], [7.458, 5.801, 19.934], [0.863, 0.534, 16.839], [4.772, 0.662, 23.166], [10.024, 4.163, 23.172], [8.214, 0.62, 15.67], [2.315, 2.229, 19.938], [0.994, 7.662, 21.78], [6.245, 7.665, 21.782], [3.18, 4.15, 19.255], [4.772, 4.163, 23.167], [5.919, 5.913, 23.595], [9.175, 9.442, 15.492], [1.28, 0.73, 18.788], [7.274, 7.974, 14.301], [7.359, 2.414, 22.072], [3.477, 2.411, 23.536], [3.479, 5.914, 23.538], [0.672, 5.912, 23.592], [10.024, 7.662, 23.172], [9.696, 7.802, 17.649], [8.732, 7.296, 19.418], [3.521, 7.659, 21.581], [4.875, 5.304, 18.862], [2.498, 9.702, 19.921], [8.769, 4.162, 21.59], [7.36, 5.914, 22.074], [5.919, 9.416, 23.594], [4.171, 0.92, 19.65], [7.069, 5.645, 15.169], [0.208, 7.138, 15.485], [9.579, 7.245, 12.124], [9.867, 2.725, 10.586], [1.989, 1.034, 14.164], [6.768, 6.531, 13.978], [5.044, 1.883, 16.84], [1.747, 3.213, 15.642], [3.766, 6.44, 13.728], [8.552, 7.051, 15.93], [8.07, 0.464, 17.568], [7.68, 3.844, 10.489], [4.816, 2.806, 19.633], [10.291, 6.191, 19.475], [0.685, 7.476, 13.468], [5.548, 5.467, 16.648], [1.807, 8.041, 17.78], [4.003, 1.25, 14.916], [6.493, 3.645, 17.413], [9.702, 2.755, 13.802]]}, "structure_after_r2SCAN": {"cell_angstrom": [10.5, 10.5, 29.0], "elements": "O O O Si O O Si O O Si Si Si O O Si Si O Si O Si O Si Si Si O O Si O Si O O O Si Si O O Si O O Si O O Si O O O O O O O O O O Si O Si Si O O Si O O O O O O O O Si O O O O Hf Hf O O O O O O O O Hf Hf O O Hf O O O Hf O O O O Hf Hf O O O O Hf O Hf O O O Hf O Hf Hf O O O O O Hf Hf Hf O O O Hf Hf O O Hf O Hf O O O Hf O Hf O O O O Hf O Hf O O O O Lu Be Lu O Lu Lu O O O O Lu Lu O O O Be", "tags": "0110111100111100010000100000110111010111101111010000110011100111100010102121122122212112121111111122221112222122121112211221221112222211211222111111111111111111111", "positions_angstrom": [[9.99, 1.163, 5.602], [7.56, 1.374, 10.92], [5.585, 10.356, 13.504], [6.334, 0.602, 7.392], [10.227, 8.131, 9.546], [1.856, 5.835, 13.149], [8.372, 2.728, 11.309], [0.612, 9.398, 11.594], [8.33, 4.993, 8.095], [7.31, 4.896, 9.359], [-0.008, 1.82, 9.512], [3.653, 7.673, 9.528], [8.303, 9.288, 10.864], [1.562, 1.89, 9.88], [10.016, 8.405, 7.983], [2.273, 7.023, 7.212], [2.165, 5.665, 6.314], [5.723, 6.17, 11.21], [5.89, 4.426, 8.678], [10.462, 2.546, 6.391], [2.137, 4.033, 8.384], [7.879, 7.685, 6.169], [4.391, 3.335, 11.776], [8.198, 4.75, 6.478], [9.816, 9.944, 7.482], [5.176, 10.099, 6.84], [4.969, 8.501, 7.062], [7.59, 0.715, 6.374], [5.333, 1.428, 13.846], [6.886, 6.282, 10.107], [8.616, 7.689, 7.606], [5.31, 2.199, 12.425], [1.713, 4.336, 12.546], [9.766, 8.54, 11.046], [2.608, 6.528, 8.737], [5.213, 4.722, 11.73], [9.007, 10.452, 6.157], [3.121, 3.494, 12.798], [3.83, 3.054, 10.285], [8.053, 0.144, 10.009], [3.776, 4.261, 17.098], [3.49, 7.952, 6.618], [6.076, 9.236, 14.583], [6.474, 2.061, 14.846], [9.622, 0.482, 9.668], [8.547, 2.793, 12.888], [8.546, 9.016, 5.405], [0.653, 3.274, 13.176], [6.987, 0.029, 8.757], [0.841, 7.789, 7.261], [8.214, 6.169, 5.635], [1.482, 3.083, 6.031], [4.308, 6.856, 10.769], [2.924, 5.0, 15.901], [6.249, 7.796, 6.324], [5.566, 3.624, 7.279], [2.294, 3.351, 9.837], [6.03, 6.905, 12.6], [2.632, 0.51, 12.137], [2.477, 4.132, 6.799], [10.492, 2.224, 7.974], [2.584, 6.496, 16.394], [2.759, 8.38, 12.619], [2.854, 8.972, 10.115], [4.982, 8.075, 14.924], [5.664, 2.043, 7.592], [4.088, 3.887, 6.651], [4.992, 8.235, 8.651], [2.29, 9.558, 11.578], [6.736, 4.058, 6.231], [1.638, 4.387, 10.913], [9.41, 3.754, 6.048], [3.592, 1.401, 21.378], [8.809, 1.484, 19.231], [2.179, 6.658, 21.863], [10.222, 2.745, 18.382], [1.414, 9.917, 14.439], [8.8, 3.159, 23.342], [8.802, 10.155, 23.343], [2.485, 6.72, 19.621], [1.064, 1.408, 21.577], [6.315, 4.909, 21.578], [0.742, 10.159, 23.389], [6.562, 9.886, 17.88], [10.096, 1.407, 22.97], [4.861, 9.19, 18.513], [1.388, 4.882, 18.039], [2.18, 10.158, 21.863], [4.191, 5.257, 14.87], [8.801, 6.659, 23.345], [7.72, 10.047, 19.598], [0.082, 3.945, 16.766], [7.614, 3.117, 19.757], [9.538, 2.821, 15.276], [10.409, 10.793, 19.205], [5.817, 1.271, 18.244], [3.159, 8.591, 19.155], [6.519, 4.77, 19.15], [8.844, 8.402, 21.385], [3.55, 10.156, 23.336], [8.844, 1.403, 21.386], [0.742, 3.159, 23.39], [0.554, 9.71, 16.204], [3.34, 1.63, 17.734], [0.8, 6.878, 17.604], [6.316, 1.41, 21.577], [3.591, 4.905, 21.379], [1.063, 4.908, 21.575], [4.844, 8.408, 22.964], [9.738, 5.7, 16.732], [7.432, 10.159, 21.87], [2.178, 3.159, 21.862], [6.498, 10.156, 15.864], [5.99, 3.158, 23.391], [7.223, 7.955, 17.481], [7.512, 6.518, 19.744], [1.023, 1.133, 16.577], [4.843, 1.407, 22.963], [10.096, 4.907, 22.969], [8.262, 1.228, 15.468], [2.376, 2.94, 19.723], [1.065, 8.407, 21.576], [6.317, 8.409, 21.579], [3.233, 4.858, 19.08], [4.844, 4.908, 22.964], [5.99, 6.657, 23.392], [9.283, 10.115, 15.224], [1.367, 1.44, 18.539], [7.428, 8.481, 14.101], [7.43, 3.159, 21.869], [3.549, 3.156, 23.333], [3.551, 6.659, 23.334], [0.744, 6.657, 23.389], [10.096, 8.407, 22.968], [9.727, 8.557, 17.5], [8.779, 8.016, 19.249], [3.593, 8.404, 21.378], [4.928, 6.012, 18.661], [2.582, 10.444, 19.721], [8.841, 4.906, 21.386], [7.431, 6.659, 21.871], [5.99, 10.16, 23.39], [4.258, 1.608, 19.444], [7.184, 6.171, 15.035], [0.297, 7.69, 15.455], [9.674, 7.423, 12.182], [9.786, 2.844, 10.523], [2.04, 1.4, 13.991], [6.992, 7.016, 13.798], [5.079, 2.596, 16.65], [1.703, 4.007, 15.503], [3.965, 6.851, 13.433], [8.634, 7.59, 15.839], [8.168, 1.036, 17.369], [7.607, 3.963, 10.613], [4.885, 3.506, 19.462], [10.354, 6.95, 19.364], [0.821, 7.848, 13.454], [5.58, 6.192, 16.459], [1.863, 8.748, 17.641], [4.015, 1.662, 14.774], [6.51, 4.333, 17.226], [9.731, 3.132, 13.75]]}, "run_times": ["melt and quench of 2 cells with the learned potential PET-MAD, 64 runs (163 atoms): 2,660 to 5,688 s each on 4 vCPUs (AMD EPYC, Intel Xeon).", "r²SCAN relaxation, 128 runs (163 atoms): 134 to 571 s each on 16 vCPUs (AMD EPYC, Intel Xeon).", "HSE06 single point, 4 runs (163 atoms): 427 to 854 s each on 16 vCPUs (AMD EPYC, Intel Xeon)."]}